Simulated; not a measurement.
{"formula": "Ba2BiSbO6", "space_group": "C2/m", "property": "point defect", "of": {"defect": "interstitial H"}, "method": {"name": "r²SCAN supercell at one k-point, searched from several starting structures in PBEsol, relaxed in VASP, given its energies by single points in our DFT code, corrected for its size, and set against HSE06's band edges", "program": "VASP 6.6.1 for the supercells' structures, with our DFT code for their energies, our DFT code for the band edges and the permittivity, and pydefect 0.10.1 for the correction", "known_error": "Hydrogen's levels were 0.07 eV from measured ones on average in eight semiconductors; formation energies were 0.5 eV off for Schottky and Frenkel pairs, nearly all in halides, and a like calculation of neutral oxygen vacancies was 0.8 eV off. All those tests but the oxygen vacancies' had VASP's energies for the supercells, and not our DFT code's. The cells weren't relaxed again in our DFT code, which would usually change the energies only slightly."}, "notes": ["Charges from +1 to −1 were calculated, in a supercell of 60 atoms whose images lie 10.5 Å apart. There, at one mean-value k-point, away from Γ, VASP relaxed twelve defect structures with PBEsol, and then, with r²SCAN, the best at each charge that the defect held. A relaxation stops, often at its first step in the second functional, once it is predicted to gain under 4 meV more in the first or 8 meV in the second, and that gain is counted. One that runs out of steps may have up to 50 meV left. The size correction (after Kumagai and Oba) uses a static permittivity of 28 to 32 by axis.", "Only its likeliest places were calculated, so a lower one may have been missed. Only the nearest neighbours are listed, so longer bonds may be left out. In such a compound of Bi, HSE06's gap may be too wide as well as too narrow, and the levels' depths err with it. The edges' error also passes into the formation energies of charged states, and of those with a shallow or localised carrier.", "The remaining notes are on the crystal's structure and ground state.", "With spin–orbit coupling a gap in r²SCAN is usually too narrow, so it needn't be nearer the real one than the gap without."], "caution": "Some of these results are doubtful; see the notes after them.", "structure": {"cell": {"a": 10.465, "b": 6.041, "c": 6.094, "beta": 125.32}, "sites": [["Ba", "4i", 0.2489, 0, 0.7459], ["Bi", "2a", 0, 0, 0], ["Sb", "2d", 0, 0.5, 0.5], ["O", "4i", 0.2692, 0, 0.2141], ["O", "8j", 0.0294, 0.2666, 0.2999]], "relaxed_in": "r²SCAN", "starting_structure": "a measured one from the Crystallography Open Database"}, "values": {"host_band_gap_eV": 2.81, "stable_charges": [1, -1], "transition_levels": [{"charges": "+1/-1", "above_valence_band_eV": 2.35, "below_conduction_band_eV": 0.46}], "formation_energy_with_fermi_level_at_valence_band_top_eV": {"+1": -0.38, "-1": 4.32}, "formation_energy_with_fermi_level_in_mid_gap_eV": 1.03, "growth_for_these_energies": {"favours_the_defect": "most", "chemical_potentials_from_elements_at_0_K_eV": {"H": -0.71}, "in_equilibrium_with": ["H₂ gas at 1000 K and 1 bar"]}}, "ground_state": {"method": "r²SCAN", "program": "our DFT code", "energy_above_hull_meV_per_atom": 0, "magnetic_order": "none"}, "notes_on_the_results": {"notes": ["Aligned by the mean electrostatic potential, HSE06's valence-band top lies 0.41 eV below r²SCAN's, and its conduction-band bottom 0.14 eV above r²SCAN's, whose gap is 2.25 eV with the supercell's settings. These values leave out spin–orbit coupling, which narrows the ground state's gap by 0.26 eV. Unless it is said below, a deep level stays put while those edges move, so its depth changes by that edge's shift.", "The formation energies and levels are from single points in our DFT code with r²SCAN, at the same k-point, on the structures that VASP relaxed: the perfect cell's and the defect's at charges of +1, 0 and −1. The elements' energies are our DFT code's too, as the chemical potentials are. The structures, the spins and the orbitals that decide which states count are VASP's. So are r²SCAN's own gap and band edges above.", "The level (+1/−1) takes more than one electron at once (negative U), and there the charge 0 lies 0.46 eV higher by a hydrogen-like estimate.", "At a charge of +1, it has 1 O at 0.99 Å. At a charge of −1, it has 1 Bi at 1.93 Å, 1 O at 2.33 Å and 2 Ba at 2.44 to 2.47 Å, and 2 O atoms have moved 0.7 to 0.9 Å away from it.", "At a charge of 0 at least one starting structure didn't settle, or rearranged the whole cell, and is left out.", "H₂ is taken as no richer than at 1000 K and 1 bar, and all else is at 0 K. Steam and hydrogen's other gaseous compounds are counted only as solids at 0 K, so in a crystal that hydrogen reduces easily the true formation energy is higher. With the Fermi level less than 0.38 eV above the valence-band top its energy is below zero, so it would form until it had pushed the Fermi level back.", "The remaining notes are on the crystal's structure and ground state.", "Without spin–orbit coupling, a wide gap in r²SCAN of an oxide of Bi is typically within about 10% of the measured edge of absorption."]}, "run_times": {"this_property": ["Our DFT code, r²SCAN single point, 5 runs: from 8 s (10 atoms, 4×4×4 k-mesh) to 43 s (61 atoms, 1 k-point, spin-polarised) on 4 vCPUs, summing to 2.0 min.", "Our DFT code, HSE06 single point with band energies (10 atoms, 4×4×4 k-mesh, bands at 3 k-points): 40 s on 16 vCPUs (AMD EPYC).", "Our DFT code, r²SCAN single point with band energies (10 atoms, 5×5×5 k-mesh, bands at 4 k-points): 10 s on 4 vCPUs (AMD EPYC).", "Our DFT code, r²SCAN DFPT Γ-point phonons, permittivity and Born charges with their ground state (10 atoms, 4×4×4 k-mesh, further k-points of its own for the field's response): 22 s on 16 vCPUs (AMD EPYC).", "pydefect, finite-size charge corrections, 14 runs: 2 to 4 s each on 4 vCPUs, summing to 37 s.", "Its runs, timed or not, include those on the perfect crystal, and any on an element, but not those behind its hull of competing phases."]}}